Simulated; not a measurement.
{"formula": "K3Mn(CO3)(PO4)", "space_group": "P2_1/m", "property": "altermagnetism and spin splitting", "method": {"name": "r²SCAN+U (U = 1.7 eV on Mn)", "program": "dft", "known_error": "Its classing of a given order agreed with a second analysis for all 137 antiferromagnets in our tests, so it is as sure as the calculated order and structure."}, "notes": ["In the calculated order, spins are opposed in half of the Mn–Mn pairs at 5.16 Å and in half at 5.34 Å. The real crystal's pattern can be another.", "The remaining notes are on the crystal's structure and ground state.", "In our tests on oxides of divalent Mn or Ni, the gap in r²SCAN with a U was mostly too narrow, by up to 1.8 eV.", "r²SCAN+U can choose the wrong magnetic order, or give one to a crystal that really has none."], "structure": {"cell": {"a": 5.643, "b": 6.937, "c": 9.572, "beta": 90.44}, "sites": [["K", "2e", 0.2436, 0.25, 0.4279], ["K", "4f", 0.2571, 0.5082, 0.7823], ["Mn", "2e", 0.7623, 0.25, 0.8565], ["C", "2e", 0.7458, 0.25, 0.5775], ["P", "2e", 0.2687, 0.25, 0.0829], ["O", "2e", 0.0847, 0.25, 0.9635], ["O", "2e", 0.5519, 0.25, 0.6496], ["O", "2e", 0.5204, 0.25, 0.0194], ["O", "2e", 0.7403, 0.25, 0.4437], ["O", "2e", 0.9451, 0.25, 0.6456], ["O", "4f", 0.2394, 0.0694, 0.1754]], "relaxed_in": "r²SCAN+U (U = 1.7 eV on Mn)", "starting_structure": "a calculated one from the Materials Project"}, "values": {"is_altermagnet": false, "largest_spin_moment_within_a_sphere_μB": 4.18}, "ground_state": {"method": "r²SCAN+U", "program": "dft", "energy_above_hull_meV_per_atom": 0, "magnetic_order": "antiferromagnetic"}, "notes_on_the_results": {"notes": ["It isn't an altermagnet, since a translation takes one spin's atoms to the other's, which makes the two spins' bands the same at every k-point. None of the orders that were searched is one."]}}